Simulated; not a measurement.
{"formula": "SrLaAuTe3", "space_group": "Pnma", "property": "effective masses", "method": {"name": "r²SCAN+rVV10 without spin–orbit coupling or phonons, as the bare bands' conductivity masses, averaged over each edge's carriers at 300 K", "program": "The DFT code and BoltzTraP2 26.3.1", "known_error": "In our tests against HSE06 with spin–orbit coupling, r²SCAN's mean masses were 8% off for the electrons of 12 semiconductors and 13% off for the holes of nine, which were mostly too light."}, "notes": ["A carrier's mass is the harmonic mean over directions.", "The distance to the next band is the least at one k-point, among the states within 0.1 eV of the edge.", "Spin–orbit coupling on its heavy atoms can change the masses markedly.", "Coordinates of k are in the reciprocal axes of the conventional cell.", "The remaining notes are on the crystal's structure and ground state.", "Without spin–orbit coupling, a narrow gap in r²SCAN+rVV10 of a compound of Sb, Te, Hg or Tl can be too wide as well as too narrow.", "With spin–orbit coupling a gap in r²SCAN+rVV10 is usually too narrow, so it needn't be nearer the real one than the gap without."], "caution": "The crystal's structure or ground state is in some doubt; see the notes after the results.", "structure": {"cell": {"a": 11.733, "b": 4.452, "c": 14.773}, "sites": [["Sr", "4c", 0.2255, 0.25, 0.0085], ["La", "4c", 0.4796, 0.25, 0.245], ["Au", "4c", 0.2572, 0.25, 0.7206], ["Te", "4c", 0.084, 0.25, 0.5965], ["Te", "4c", 0.2326, 0.25, 0.339], ["Te", "4c", 0.4504, 0.25, 0.6071]], "relaxed_in": "r²SCAN+rVV10", "starting_structure": "a calculated one from the Open Quantum Materials Database"}, "values": {"electron_mass_mₑ": 0.77, "electron_masses_by_direction_mₑ": {"along b": 0.42, "along c": 1.2, "along a": 1.4}, "electron_density_of_states_mass_mₑ": 1.1, "effective_density_of_conduction_states_at_300_K_per_cm3": 3e+19, "conduction_bottom_at": "near k = (0, 0, 0.17)", "distance_to_the_next_conduction_band_eV": 0.0, "hole_mass_mₑ": 0.57, "hole_masses_by_direction_mₑ": {"along b": 0.26, "along a": 1.1, "along c": 1.7}, "hole_density_of_states_mass_mₑ": 0.75, "effective_density_of_valence_states_at_300_K_per_cm3": 1.6e+19, "valence_top_at": "Γ", "distance_to_the_next_valence_band_eV": 0.0}, "ground_state": {"method": "r²SCAN+rVV10", "program": "dft", "energy_above_hull_meV_per_atom": 44, "magnetic_order": "none"}, "notes_on_the_results": {"notes": ["The remaining notes are on the crystal's structure and ground state.", "The ground state's band edges weren't searched for again with spin–orbit coupling, so its gap with that may be too wide."]}, "run_times": {"this_property": ["r²SCAN+rVV10 single point with band energies, 6 runs (24 atoms, 12 k-points): from 19 s (bands at 24 k-points) to 4.6 min (bands at 320 k-points) on 16 vCPUs (AMD EPYC), summing to 14 min.", "r²SCAN+rVV10 single point with band energies (24 atoms, 12 k-points, bands at 1 k-point): 27 s on 4 vCPUs (Intel Xeon).", "BoltzTraP2, band interpolation and Boltzmann transport (24 atoms, 10 bands, 436 irreducible k-points): 12 s on 4 vCPUs (AMD EPYC).", "Together these used 3.8 vCPU-hours."]}}